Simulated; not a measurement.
{"formula": "AlV4S8", "space_group": "F-43m", "property": "a U for most anions' p and metals' d shells, and the gap", "method": {"name": "ACBN0, starting from the crystal as relaxed in HSE06", "program": "Octopus 16.4; Quantum ESPRESSO 7.5", "run_in": "PBEsol+U by ACBN0", "as_run": ["Octopus calculated a U, less its J, for each shell below, from its own orbitals and occupations by ACBN0, self-consistently in PBEsol, starting from the ground state's magnetic order, without spin–orbit coupling and with no atom moved."], "by_quantity": ["band gap: PBEsol with ACBN0's U's"], "in_general": "ACBN0 gives most anions' p shells and most metals' filled or filling d shells a U, from their Hartree–Fock energy, self-consistently in PBEsol without spin–orbit coupling. Its orbitals aren't orthogonalised, which can change gaps by 1 eV. A magnet starts from its ground state's order, and its orbitals' states aren't searched. On 67 crystals, four magnetic, our tests missed measured gaps by 0.5 eV on average, and by up to 2.4. Octopus calculates the U's and the bands, and Quantum ESPRESSO checks the gap with the same U's. Our own scripts read the gaps from them.", "caveats": ["These electrons may settle in several states, and Octopus can't search for the lowest, so the gap may be that of a higher one."]}, "notes": ["Octopus calculated a U, less its J, for each shell below, from its own orbitals and occupations by ACBN0, self-consistently in PBEsol, starting from the ground state's magnetic order, without spin–orbit coupling and with no atom moved.", "The band edges were sought on the k-mesh, and at the ground state's own edges and nearest valleys.", "These electrons may settle in several states, and Octopus can't search for the lowest, so the gap may be that of a higher one."], "values": {"band_gap_by_ACBN0_in_eV": 0.46, "mean_U_of_the_most_electronegative_anion's_p_shell_by_ACBN0_in_eV": 4.7}, "structure": {"cell": {"a": 9.851}, "sites": [["Al", "4a", 0, 0, 0], ["V", "16e", 0.3875, 0.3875, 0.3875], ["S", "16e", 0.1333, 0.1333, 0.1333], ["S", "16e", 0.6234, 0.6234, 0.6234]], "relaxed_in": "HSE06", "starting_structure": "a calculated one from the Materials Project"}, "notes_on_the_results": {"notes": ["Hubbard U: V 3d 1.82 to 2.01, S1 3p 5.14 and S2 3p 4.14 to 4.35 eV. No other shell gets one. A state counts towards a U by its share on that shell, so the U is smaller, often by half, where the shell's band mixes with another.", "Band gap: those U's give 0.46 eV (Quantum ESPRESSO, which checks it, gives 0.45 eV). In plain PBEsol, on the same structure, there is no gap.", "Moments in those shells, with the ground state's in atomic spheres after them: V 3d 1.89 to 2.08 (1.43 to 1.67) μB."]}, "run_times": {"this_calculation": ["Octopus, PBEsol ACBN0 self-consistent DFT+U ground state with a second run without U (26 atoms, 2×2×2 k-mesh, 42×42×58 real-space grid, spin-polarised): 4.7 h on 32 vCPUs (Intel Xeon)."]}}